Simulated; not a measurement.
{"material": "amorphous Si₀.₈Hf₀.₂O₂ on monolayer MoS₂", "family": "amorphous insulators on monolayer channels", "design": {"channel": "MoS2", "host": "Si", "guest": "Hf", "share": 0.2, "nitrogen": 0}, "what": "one cell of amorphous Si₀.₈Hf₀.₂O₂", "formula": "Hf7O70Si28", "method": "Quenched from the melt with the learned potential PET-MAD, which also gave the vibrations, and relaxed with its cell in r²SCAN (our DFT code). The gap with vibrations is from one snapshot, so its difference from the gap at rest is noisy. A gap is at Γ. It passes over one filled level for every 20 anions, and up to as many empty ones that are spread over fewer than ten atoms. The optical permittivity is from r²SCAN in VASP.", "check_against_measurements": {"summary": "This method failed its check, against 20 barriers for holes by photoemission on MoS₂ and WS₂ of one or more layers. A change of insulator was 1.31 eV off (root mean square), where 0.5 was allowed and predicting no change gives 1.28. The values were 1.0 eV off, and the worst, one each of TiO₂ and ZnO, 2.5 eV. Three changes of channel on silica were 0.95 eV off, against 0.57. Six conduction edges by internal photoemission were from 0.4 eV too low to 1.4 eV too high. These figures are from before hydrogen was tethered to the anions in the melt. The channel's gap, which the barrier for electrons subtracts, is unchecked, as are the density, the permittivity and the bonds.", "properties": {}}, "caveats": ["By our own rule, a cell is partly crystallised if its cations' strongest Bragg peak is over half a perfect crystal's. Glassy ones have 0.15 to 0.4 of it, and some lie between.", "The hybrid's gaps of these glasses can miss those of real films by about 2 eV either way. Silica's is 9.9 eV against a measured 8.9 (Afanas'ev and Stesmans, 2000)."], "quench_ps": 13.8, "partly_crystallised": false, "density_g_cm3": 3.176, "optical_permittivity_zz": 2.317, "gap_ev": {"r2scan": 5.39, "hse06": 6.458, "dielectric_dependent_pbe0": 9.042, "dielectric_dependent_pbe0_with_vibrations": 8.847}, "cations": {"Hf": {"anions_around": 5.571, "median_bond_angstrom": 2.026}, "Si": {"anions_around": 4.0, "median_bond_angstrom": 1.62}}, "largest_force_left_ev_angstrom": 0.036, "structure_from_learned_potential": {"lattice_angstrom": [[11.83, 0.0, 0.0], [0.0, 11.83, 0.0], [0.0, 0.0, 11.83]], "sites_fractional": [["Si", 0.8718, 0.8213, 0.9397], ["O", 0.6653, 0.1444, 0.1052], ["Si", 0.2402, 0.0163, 0.3155], ["Si", 0.1886, 0.8161, 0.0173], ["Hf", 0.1469, 0.4039, 0.6387], ["O", 0.4556, 0.2319, 0.1186], ["O", 0.6176, 0.5903, 0.9596], ["Si", 0.3124, 0.995, 0.7165], ["Si", 0.2769, 0.6549, 0.5788], ["O", 0.0142, 0.1145, 0.5571], ["Si", 0.9463, 0.4372, 0.1943], ["O", 0.6078, 0.621, 0.51], ["O", 0.4213, 0.9596, 0.6407], ["O", 0.8064, 0.0473, 0.4954], ["O", 0.3533, 0.7046, 0.2449], ["O", 0.2295, 0.2479, 0.0957], ["O", 0.5349, 0.5248, 0.3199], ["Si", 0.3568, 0.2323, 0.759], ["O", 0.2702, 0.5182, 0.6031], ["O", 0.3096, 0.8341, 0.0779], ["O", 0.3886, 0.6474, 0.013], ["Si", 0.0022, 0.436, 0.8952], ["O", 0.3404, 0.0611, 0.0477], ["Hf", 0.6864, 0.7252, 0.0921], ["Hf", 0.6921, 0.0114, 0.0071], ["O", 0.4011, 0.1862, 0.8786], ["Si", 0.5561, 0.9569, 0.6158], ["O", 0.0218, 0.4224, 0.5241], ["O", 0.8486, 0.3996, 0.1095], ["O", 0.0215, 0.1588, 0.0954], ["O", 0.4688, 0.2789, 0.6899], ["O", 0.3089, 0.9021, 0.3495], ["O", 0.484, 0.4819, 0.0989], ["O", 0.5866, 0.8226, 0.6076], ["Hf", 0.1113, 0.8078, 0.7651], ["O", 0.7804, 0.0561, 0.8736], ["O", 0.6846, 0.4159, 0.4346], ["Si", 0.579, 0.4778, 0.1993], ["Hf", 0.7383, 0.4552, 0.9961], ["O", 0.3196, 0.1139, 0.2579], ["O", 0.8968, 0.9495, 0.24], ["O", 0.173, 0.7014, 0.6528], ["Si", 0.3969, 0.7363, 0.1172], ["Si", 0.0945, 0.2724, 0.0794], ["O", 0.9761, 0.5702, 0.177], ["Si", 0.4105, 0.0567, 0.9325], ["O", 0.6572, 0.2559, 0.5814], ["O", 0.1187, 0.9307, 0.0067], ["Si", 0.5737, 0.501, 0.4495], ["O", 0.8373, 0.1466, 0.6862], ["O", 0.0612, 0.3658, 0.1743], ["O", 0.6608, 0.2221, 0.7927], ["O", 0.5386, 0.0159, 0.9466], ["Si", 0.7777, 0.8863, 0.2455], ["Si", 0.1188, 0.1701, 0.4838], ["O", 0.6982, 0.945, 0.3409], ["O", 0.0611, 0.3275, 0.9573], ["O", 0.6302, 0.3324, 0.9969], ["O", 0.8649, 0.44, 0.887], ["O", 0.1807, 0.2604, 0.5628], ["Si", 0.9684, 0.3464, 0.4271], ["O", 0.05, 0.2438, 0.3876], ["O", 0.1111, 0.7244, 0.0882], ["O", 0.4686, 0.7742, 0.4266], ["Si", 0.4826, 0.5531, 0.9777], ["Si", 0.3353, 0.168, 0.1325], ["O", 0.5299, 0.7618, 0.1262], ["O", 0.8947, 0.7048, 0.0204], ["O", 0.9519, 0.811, 0.8275], ["O", 0.6966, 0.9046, 0.1342], ["O", 0.4358, 0.5035, 0.8586], ["Si", 0.6069, 0.3031, 0.6995], ["O", 0.9107, 0.4137, 0.3262], ["Si", 0.6881, 0.0488, 0.4242], ["Hf", 0.0137, 0.9971, 0.1234], ["O", 0.577, 0.0248, 0.499], ["Si", 0.8821, 0.1369, 0.5606], ["O", 0.6408, 0.0176, 0.7045], ["Si", 0.3469, 0.7721, 0.3632], ["O", 0.774, 0.75, 0.2384], ["O", 0.2899, 0.3521, 0.7456], ["O", 0.0541, 0.4363, 0.7687], ["Si", 0.5223, 0.723, 0.5405], ["O", 0.3467, 0.9721, 0.8465], ["O", 0.2014, 0.7641, 0.89], ["Si", 0.5905, 0.2582, 0.108], ["O", 0.1937, 0.9338, 0.6945], ["O", 0.7336, 0.8126, 0.9406], ["O", 0.6878, 0.5505, 0.1518], ["O", 0.2943, 0.1297, 0.6971], ["O", 0.6155, 0.3454, 0.2134], ["O", 0.1983, 0.0734, 0.435], ["O", 0.1352, 0.9844, 0.239], ["Hf", 0.4308, 0.4635, 0.6948], ["O", 0.0437, 0.5501, 0.9624], ["O", 0.4771, 0.4485, 0.5277], ["Si", 0.0099, 0.637, 0.0629], ["O", 0.4136, 0.6699, 0.6187], ["O", 0.6027, 0.4355, 0.7196], ["O", 0.2656, 0.7005, 0.4508], ["Si", 0.7293, 0.1066, 0.7623], ["O", 0.8548, 0.2679, 0.4887], ["O", 0.6812, 0.1811, 0.3788], ["Si", 0.7101, 0.2866, 0.461], ["O", 0.8928, 0.9347, 0.0129]]}, "structure_after_r2scan": {"lattice_angstrom": [[11.467, -0.025, 0.088], [-0.025, 11.85, -0.004], [0.088, -0.004, 12.142]], "sites_fractional": [["Si", 0.8689, 0.8204, 0.9462], ["O", 0.6863, 0.1455, 0.0989], ["Si", 0.24, 0.0167, 0.3181], ["Si", 0.1884, 0.8265, 0.0226], ["Hf", 0.1436, 0.4016, 0.6442], ["O", 0.4658, 0.2223, 0.1166], ["O", 0.6175, 0.591, 0.968], ["Si", 0.3125, 0.9936, 0.7189], ["Si", 0.2774, 0.6527, 0.5801], ["O", 0.0126, 0.0955, 0.5265], ["Si", 0.9521, 0.4403, 0.199], ["O", 0.6118, 0.6221, 0.4926], ["O", 0.4155, 0.9413, 0.6422], ["O", 0.793, 0.0428, 0.4798], ["O", 0.3325, 0.6961, 0.2477], ["O", 0.2349, 0.2427, 0.0998], ["O", 0.5257, 0.5103, 0.3197], ["Si", 0.3606, 0.232, 0.7584], ["O", 0.2693, 0.5171, 0.6073], ["O", 0.312, 0.8338, 0.0837], ["O", 0.3778, 0.6391, 0.0214], ["Si", 0.0104, 0.4401, 0.9024], ["O", 0.3438, 0.0576, 0.0416], ["Hf", 0.6828, 0.7257, 0.0966], ["Hf", 0.7039, 0.0116, 0.0013], ["O", 0.3981, 0.19, 0.878], ["Si", 0.5525, 0.9537, 0.6101], ["O", 0.0185, 0.4223, 0.53], ["O", 0.8521, 0.4016, 0.117], ["O", 0.0152, 0.1679, 0.0972], ["O", 0.4783, 0.2807, 0.6956], ["O", 0.2938, 0.8941, 0.3479], ["O", 0.4826, 0.4756, 0.0989], ["O", 0.5944, 0.8244, 0.5862], ["Hf", 0.1116, 0.8076, 0.7705], ["O", 0.7883, 0.0425, 0.8591], ["O", 0.6889, 0.416, 0.4306], ["Si", 0.5766, 0.4737, 0.1995], ["Hf", 0.7411, 0.4568, 0.0053], ["O", 0.3287, 0.0997, 0.2498], ["O", 0.8722, 0.972, 0.2365], ["O", 0.1795, 0.7042, 0.6613], ["Si", 0.3857, 0.7264, 0.1248], ["Si", 0.0992, 0.2764, 0.0821], ["O", 0.9788, 0.5739, 0.1797], ["Si", 0.4149, 0.0609, 0.9277], ["O", 0.6656, 0.2598, 0.5806], ["O", 0.1211, 0.943, 0.0253], ["Si", 0.573, 0.4983, 0.4454], ["O", 0.8437, 0.1292, 0.669], ["O", 0.0711, 0.3715, 0.1748], ["O", 0.677, 0.218, 0.7851], ["O", 0.5488, 0.0279, 0.9386], ["Si", 0.7542, 0.8995, 0.2404], ["Si", 0.1253, 0.1694, 0.4835], ["O", 0.6647, 0.9555, 0.3301], ["O", 0.0719, 0.333, 0.9624], ["O", 0.6373, 0.3291, 0.9937], ["O", 0.8691, 0.4424, 0.8971], ["O", 0.1659, 0.25, 0.5815], ["Si", 0.9758, 0.3486, 0.4283], ["O", 0.069, 0.2539, 0.3905], ["O", 0.1075, 0.7328, 0.0885], ["O", 0.4631, 0.7699, 0.4167], ["Si", 0.4786, 0.5499, 0.9818], ["Si", 0.3415, 0.1589, 0.1301], ["O", 0.5222, 0.746, 0.1401], ["O", 0.888, 0.7031, 0.0257], ["O", 0.9507, 0.809, 0.8372], ["O", 0.6761, 0.9074, 0.1281], ["O", 0.4381, 0.5041, 0.8614], ["Si", 0.6208, 0.3034, 0.6997], ["O", 0.9204, 0.4167, 0.3291], ["Si", 0.6682, 0.0538, 0.418], ["Hf", 0.0069, 0.0086, 0.1335], ["O", 0.56, 0.0322, 0.5012], ["Si", 0.8792, 0.1251, 0.5424], ["O", 0.6371, 0.0142, 0.698], ["Si", 0.3342, 0.7651, 0.3628], ["O", 0.7656, 0.7637, 0.2387], ["O", 0.2918, 0.3508, 0.7438], ["O", 0.0593, 0.4418, 0.7767], ["Si", 0.5247, 0.7236, 0.5259], ["O", 0.3514, 0.975, 0.8445], ["O", 0.2026, 0.7808, 0.8962], ["Si", 0.6028, 0.2545, 0.104], ["O", 0.1848, 0.9403, 0.704], ["O", 0.7273, 0.8142, 0.945], ["O", 0.6867, 0.553, 0.1576], ["O", 0.3075, 0.1275, 0.6931], ["O", 0.6234, 0.3438, 0.2058], ["O", 0.22, 0.0841, 0.4351], ["O", 0.1203, 0.0009, 0.2548], ["Hf", 0.4381, 0.4626, 0.6996], ["O", 0.0499, 0.5547, 0.9684], ["O", 0.4815, 0.4494, 0.5339], ["Si", 0.0095, 0.6393, 0.0665], ["O", 0.4182, 0.6725, 0.6103], ["O", 0.6146, 0.4358, 0.7199], ["O", 0.2568, 0.6942, 0.4551], ["Si", 0.7353, 0.0965, 0.7529], ["O", 0.8586, 0.2602, 0.477], ["O", 0.6664, 0.187, 0.3791], ["Si", 0.7102, 0.2871, 0.4587], ["O", 0.8894, 0.9343, 0.0189]]}, "run_times": ["r²SCAN and HSE06 on the channel in our DFT code, 2 runs (3 to 12 atoms): 8 to 30 s each on 16 vCPUs (AMD EPYC, Intel Xeon).", "melt, quench and vibrations of the glass with PET-MAD, 6 runs (105 atoms): 878 to 936 s each on 4 vCPUs (Intel Xeon).", "r²SCAN relaxation of the glass in our DFT code, 6 runs (105 atoms): 92 to 231 s each on 16 vCPUs (AMD EPYC, Intel Xeon).", "levels of the glass in our DFT code, once with HSE06 and twice with dielectric-dependent PBE0, 6 runs (105 atoms): 227 to 608 s each on 16 vCPUs (AMD EPYC, Intel Xeon).", "melt and quench of the film with PET-MAD, 16 runs (132 atoms): 794 to 2,226 s each on 4 vCPUs (AMD EPYC, Intel Xeon).", "relaxation of the sheet on the film with PET-MAD and D3, 16 runs (168 atoms): 414 to 734 s each on 4 vCPUs (AMD EPYC).", "r²SCAN+rVV10 relaxation of the stack in our DFT code, 16 runs (168 atoms): 65 to 199 s each on 16 vCPUs (AMD EPYC, Intel Xeon)."]}